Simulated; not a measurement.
{"formula": "SrAgCrTe3", "space_group": "P2_1/m", "property": "orbital make-up of the electronic states", "method": {"name": "r²SCAN+rVV10, with Löwdin's projections of the states", "program": "our DFT code", "known_error": "In our tests on 61 crystals, our DFT code and VASP agreed within 0.05 eV on a centre and 1 point on a share nine times in ten, but another choice of orbitals often changes a share by 10 to 60% of itself, and typically moves a centre by 0.1 eV, or by 0.3 for an early metal's d and 0.7 for a metal's p."}, "notes": ["Our DFT code projects the states on free atoms' orbitals, made orthogonal by Löwdin's method, and our own script averages over energy, so counts and shares are approximate.", "A shell's centre is the mean energy of the middle 80% of its filled states, over all its element's atoms, and its marks are the means around their 10% and 90% points. Its count includes its share of the bonds, so a formally empty shell has one too.", "Energies are from the valence-band top, and states are counted down to −12 eV, or −17 for Cr 3d, Te 5s and Te 5p. A shell may have gaps between its marks, so its centre is a mean and needn't be a level. Weight in a distant band can pull a mark far out, and the centre too.", "The shares of the highest filled and the lowest empty state are means over any states that are degenerate with them. Those within 0.3 eV can differ, since a flatter band nearby can outweigh that state.", "The rest of the states lies in shells that aren't named, such as most elements' outer s, or in no orbital, as between the atoms. Most metals' empty p shells aren't projected on, so their neighbours' counts and shares take in part of that weight.", "The empty d shell of Sr is projected on for the shares, and not for the counts.", "The d shell of Sr is wide enough to take in part of the neighbours' states, so its weight in the filled states can be too high.", "These states are calculated without spin–orbit coupling, which would split Te 5p, and could mix or swap the make-up of the band edges.", "The remaining notes are on the crystal's structure and ground state.", "The ground state's band edges weren't searched for again with spin–orbit coupling, so its gap with that may be too wide. The ground state's two gaps alone don't show whether spin–orbit coupling has inverted the bands.", "r²SCAN+rVV10 can choose the wrong magnetic order, or give one to a crystal that really has none."], "caution": "The crystal's structure or ground state is in some doubt; see the notes after the results.", "structure": {"cell": {"a": 8.155, "b": 4.256, "c": 9.749, "beta": 105}, "sites": [["Ag", "2e", 0.0765, 0.25, 0.0884], ["Sr", "2e", 0.2099, 0.25, 0.7708], ["Cr", "2e", 0.672, 0.25, 0.6532], ["Te", "2e", 0.1108, 0.25, 0.3801], ["Te", "2e", 0.5544, 0.25, 0.3642], ["Te", "2e", 0.7111, 0.25, 0.9537]], "relaxed_in": "r²SCAN+rVV10", "starting_structure": "a calculated one from the Open Quantum Materials Database"}, "values": {"filled_shells": {"Ag 4d": {"electrons_per_atom": 9.9, "centre_eV": -4.82, "lower_mark_eV": -5.6, "upper_mark_eV": -3.1}, "Cr 3d": {"electrons_per_atom": 4.8, "centre_eV": -2.61, "lower_mark_eV": -4.3, "upper_mark_eV": -1.6}, "Te 5s": {"electrons_per_atom": 1.8, "centre_eV": -11.44, "lower_mark_eV": -12.1, "upper_mark_eV": -9.0}, "Te 5p": {"electrons_per_atom": 4.8, "centre_eV": -2.95, "lower_mark_eV": -5.1, "upper_mark_eV": -1.1}}, "shares_within_0.3_eV_of_the_valence_band_top_percent": {"Te 5p": 80, "Ag 4d": 10, "Sr 4d": 4, "Cr 3d": 4, "the rest": 2}, "shares_within_0.3_eV_of_the_conduction_band_bottom_percent": {"Cr 3d": 43, "Te 5p": 38, "Sr 4d": 6, "Te 5s": 6, "Ag 4d": 1, "the rest": 7}, "shares_of_the_highest_filled_state_percent": {"Te 5p": 84, "Ag 4d": 10, "Sr 4d": 3, "Cr 3d": 2, "the rest": 1}, "shares_of_the_lowest_empty_state_percent": {"Cr 3d": 46, "Te 5p": 32, "Te 5s": 8, "Sr 4d": 7, "the rest": 7}}, "ground_state": {"method": "r²SCAN+rVV10", "program": "our DFT code", "energy_above_hull_meV_per_atom": 54, "magnetic_order": "antiferromagnetic"}, "notes_on_the_results": {"notes": ["The remaining notes are on the crystal's structure and ground state.", "Calculated moments can open a gap as narrow as this crystal's in one that is really a metal, as r²SCAN's do in TaSe₂, though a real gap may also be wider."]}, "run_times": {"this_property": ["Our DFT code, r²SCAN+rVV10 single point with density of states, 2 runs (24 atoms, 63 k-points, 312-point k-mesh for the density of states, spin-polarised): 4.8 to 5.3 min each on 16 vCPUs (AMD EPYC).", "Of these, the runs added for the analysis of the shells (methods run: r²SCAN+rVV10) used 84 vCPU-minutes.", "Of these, the runs added for the analysis of the band edges (methods run: r²SCAN+rVV10) used 77 vCPU-minutes.", "A calculation may also rest on runs that weren't added for it."]}}